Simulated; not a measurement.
{"formula": "Cu2MgSnTe4", "space_group": "I-4", "property": "surface energy and band edges", "of": {"face": "(1 0 3)", "terminations": ["Te, with Mg at 0.41 Å beneath it as cut", "Sn, with Te at 0.34 Å beneath it as cut"]}, "method": {"name": "r²SCAN+rVV10 on a slab, with HSE06 for the band edges that are marked so", "program": "dft", "known_error": "In our tests on ten faces, ionisation energies were on average 0.4 eV off in HSE06 and 0.8 in r²SCAN, and up to 1.1 and 1.7 too low (MgO), and seven faces' affinities 0.3 and 0.4 eV off on average, and up to 0.9 and 1.2; the surface energy is untested."}, "notes": ["The band edges given are the crystal's own.", "The surface stress is rough: in our test on one face of a metal, it went from 0.8 to 1.9 N/m with the mesh and the thickness.", "The cut breaks 4.4 Cu–Te (2.56 to 2.58 Å), 2.9 Sn–Te (2.80 Å) and 1.5 Mg–Te (2.77 Å) bonds per nm², for the two new faces together.", "The slab's two sides differ, so its energy and stress are their means, and any pair of numbers is in the order of the terminations.", "The slab is bare and stoichiometric. A learned potential (PET-OMat) chose its cut and starting positions, from which r²SCAN+rVV10 relaxed it, with its middle held. A reconstruction may have been missed.", "The remaining notes are on the crystal's structure and ground state.", "The ground state's two gaps alone don't show whether spin–orbit coupling has inverted the bands.", "r²SCAN+rVV10 puts Cu's and Ag's filled d levels too high, so such a compound's gap is typically 0.6 to 1.1 eV too narrow, and can close.", "With spin–orbit coupling a gap in r²SCAN+rVV10 is usually too narrow, unless the bands are inverted, so it needn't be nearer the real one than the gap without."], "caution": "Some of these results are doubtful; see the notes after them.", "structure": {"cell": {"a": 6.178, "c": 12.358}, "sites": [["Cu", "2a", 0, 0, 0], ["Cu", "2c", 0, 0.5, 0.25], ["Mg", "2b", 0, 0, 0.5], ["Sn", "2d", 0, 0.5, 0.75], ["Te", "8g", 0.2196, 0.2509, 0.1233]], "relaxed_in": "r²SCAN+rVV10", "starting_structure": "a calculated one from the Open Quantum Materials Database", "slab": {"atoms": 40, "thickness_A": 17.1, "surface_cell": {"a": 6.18, "b": 11.56, "gamma": 105.5}}}, "values": {"mean_surface_energy_J_per_m2": 0.56, "ionisation_energy_eV": [4.73, 4.97], "electron_affinity_eV": [4.52, 4.76], "ionisation_energy_hse06_eV": [4.97, 5.34], "electron_affinity_hse06_eV": [4.26, 4.63], "work_function_eV": [4.67, 4.91], "mean_tensile_surface_stress_averaged_over_directions_N_per_m": 0.7, "outer_atoms_move_out_from_slab_middle_A": [{"Te": -0.29}, {"Sn": -0.98}]}, "ground_state": {"method": "r²SCAN+rVV10", "program": "dft", "energy_above_hull_meV_per_atom": 30, "magnetic_order": "none"}, "notes_on_the_results": {"notes": ["Relaxing moves Te atoms by up to 1.4 Å, so the values are of a face that has rearranged, and may no longer end as it was cut.", "The slab has next to no gap, because its faces have states of their own or charge passes between them. Moments or a larger reconstruction could open a gap and lower the energy.", "HSE06 was run on a mesh that is coarse for a slab with no gap, so its band edges are less sure.", "The values leave out spin–orbit coupling, which takes the crystal's gap from 0.21 to 0.06 eV, and can move both band edges. If it inverts the bands, the real face may have states that cross the gap.", "Another cut of this face gives 0.6 J/m², as the mean of its two sides."]}, "run_times": {"this_property": ["The learned potential PET-OMat, first guess at the structure, which DFT may not use (8 atoms): 7 s on 4 vCPUs (AMD EPYC).", "The learned potential PET-OMat, screening and relaxations of candidate slabs, 5 runs (at most 128 atoms): from 56 s (1 face) to 3.6 min (14 faces) on 16 vCPUs, summing to 9.4 min.", "r²SCAN+rVV10 single point, 44 runs: from 15 s (16 atoms, 90 k-points) to 6.3 min (80 atoms, 32 k-points, cell with vacuum) on 16 vCPUs, summing to 67 min.", "r²SCAN+rVV10 single point, 5 runs (8 atoms): from 22 s (140 k-points) to 40 s (150 k-points) on 4 vCPUs, summing to 2.5 min.", "r²SCAN+rVV10 relaxation in a fixed cell, 14 runs (cell with vacuum): from 26 s (24 atoms, 9 k-points, 5 steps) to 7.3 min (80 atoms, 15 k-points, 11 steps) on 16 vCPUs, summing to 29 min.", "r²SCAN+rVV10 single point with band energies, 2 runs (bands at 17 k-points, cell with vacuum): 2.5 min (40 atoms, 45 k-points) and 3.8 min (64 atoms, 15 k-points) on 16 vCPUs (AMD EPYC).", "r²SCAN+rVV10 single point with band energies (8 atoms, 75 k-points, bands at 1 k-point): 11 s on 4 vCPUs (AMD EPYC).", "HSE06 single point with band energies (8 atoms, 75 k-points, bands at 2 k-points): 18 s on 16 vCPUs (AMD EPYC).", "HSE06 single point (8 atoms, 75 k-points): 53 s on 16 vCPUs (AMD EPYC).", "HSE06 single point with band energies (8 atoms, 75 k-points, bands at 3 k-points): 40 s on 16 vCPUs (AMD EPYC).", "HSE06 single point, 5 runs (cell with vacuum): from 1.7 min (24 atoms, 9 k-points) to 7.9 min (48 atoms, 6 k-points) on 16 vCPUs (AMD EPYC), summing to 21 min.", "Together these used 36 vCPU-hours.", "These runs were for 9 cuts of its faces together."]}}